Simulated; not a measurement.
{"formula": "Ti2CrMnIr2Al2", "space_group": "P-4m2", "property": "magnetic ground state among collinear orders", "method": {"name": "r²SCAN", "program": "dft", "known_error": "On insulators without a U in our tests, it told rightly whether a magnet has a net moment or is an antiferromagnet in 124 of 135, missed measured ordered moments by 0.4 μB on average, and gave an order to 9 of 22 that really have none. Its competing phases and elements may have used one too. Put on one zero, their energies agreed within 0.13 meV per atom in nine of ten, but about one magnetic run in fifty ended in another state."}, "notes": ["The moments are spins alone, and a site's is that within a sphere whose radius is about 0.4 of its atom's shortest bond.", "The values with spin–orbit coupling rest on a further run, with no atom moved and the spins started along c. All the others leave it out."], "caution": "Some of these results are doubtful; see the notes after them.", "values": {"magnetic_order": "antiferromagnetic", "kind_of_order_is_decided_in_this_method": true, "net_moment_μB_per_formula_unit": 0.0, "site_moments_μB": {"Ti": [0.05, -0.05, 0.0], "Cr": [3.12, -3.12]}, "with_spin_orbit": {"sizes_of_spin_moments_μB": {"Cr": 3.11}}, "without_it_on_the_same_k_points": {"sizes_of_spin_moments_μB": {"Cr": 3.12}}, "list_of_orders": [{"order": "the ground state's order (spins opposed in half of the Cr–Cr pairs at 4.26 Å and all at 6.08 Å)", "energy_meV_per_magnetic_atom": -126}, {"order": "spins opposed in half of the Cr–Cr pairs at 4.26 Å and none at 6.08 Å", "energy_meV_per_magnetic_atom": -62}, {"order": "spins opposed in none of the Cr–Cr pairs at 4.26 Å and all at 6.08 Å", "energy_meV_per_magnetic_atom": -41}, {"order": "parallel spins", "energy_meV_per_magnetic_atom": 0}, {"order": "spins opposed in all of the Cr–Cr pairs at 4.26 Å and all at 6.08 Å", "energy_meV_per_magnetic_atom": 27}]}, "structure": {"cell": {"a": 4.266, "c": 6.089}, "sites": [["Ti", "2g", 0, 0.5, 0.2638], ["Cr", "1a", 0, 0, 0], ["Mn", "1c", 0.5, 0.5, 0.5], ["Ir", "1b", 0.5, 0.5, 0], ["Ir", "1d", 0, 0, 0.5], ["Al", "2g", 0, 0.5, 0.7405]], "relaxed_in": "r²SCAN", "starting_structure": "a calculated one from the Open Quantum Materials Database"}, "ground_state": {"method": "r²SCAN", "program": "dft", "energy_above_hull_meV_per_atom": 0}, "notes_on_the_results": {"notes": ["By their coarse meshes of k-points, the list's energies can be several meV off.", "Spins are opposed in half of the Cr–Cr pairs at 4.27 Å and in all at 6.03 Å. The spins form alternating (101) layers, 3.5 Å apart.", "This is the lowest state found from 12 collinear starts. The list's distances and energies, per Cr, are from rougher runs with fewer k-points, on the structure relaxed from parallel spins. With the two compared states relaxed and with the full k-points, this state lies 127 meV per Cr below parallel spins. The list leaves out further states, from +87 up.", "Calculated moments can open a gap as narrow as this crystal's in one that is really a metal, as r²SCAN's do in TaSe₂, though a real gap may also be wider."]}}